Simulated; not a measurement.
{"property": "XPS core-level shifts at a defect", "host": "wurtzite GaN", "formula": "GaN", "space_group": "P6_3mc", "defect": "Cd on a site of Ga next to an interstitial Ga", "symbol": "Cd_Ga–Ga_i(0)", "charge": 0, "series": ["Core-level shifts of Cd in wurtzite GaN", "Core-level shifts of the host's atoms around a guest on a site of Ga next to an interstitial Ga in wurtzite GaN"], "method": "Every value is calculated by DFT, and not measured, in the plane-wave PAW program VASP 6.6.1. The cell has 156 sites, on a lattice from r²SCAN in our DFT code, with one mean-value k-point, a cutoff of 410 eV, a finer grid for the density than usual and the PAW files Cd, Ga_d_GW and N. The start is the lowest state of this charge in an earlier search of many sites, shapes and spins, in r²SCAN and HSE06. Its relaxation is in the meta-GGA r²SCAN, as a closed shell. That state's bonds, charges and core levels are used to choose at most three atoms, within 5.5 Å of the defect. On that structure, r²SCAN, the screened hybrid HSE06 and the GGA PBEsol give each one's binding energy as the difference of two total energies (ΔSCF), without and with a whole core hole. Its electron leaves the cell, the valence electrons relax, and the atoms and the other core electrons are held. The hole has no spin, and there is no spin–orbit coupling. Such an energy holds a constant of the PAW file, so only its shift is given, from a reference in the same supercell. Our own code aligns each cell with the perfect one by its far atoms' core levels, and takes out the potential of a charged defect's images, as Kumagai and Oba's point charges (Phys. Rev. B 89, 195205) in the crystal's calculated static permittivity. Bader charges are from critic2, with the smooth valence density summed in the whole density's basins, so they can differ from all-electron ones. The warm-ups start from neutral atoms' density, which in a charged cell draws a harmless warning from VASP's mixer (BRMIX).", "definitions": "A positive shift is to a higher binding energy. It's that between two peaks of one sample, with one Fermi level, in the limit of few defects. A defect that moves the Fermi level also moves all the peaks together, which isn't counted. A charged defect's own potential is counted, with no screening by free carriers or by a nearby defect of the other sign. The initial-state part is from the Kohn–Sham core level in the ground state, and the screening part is the rest, which is negative where the electrons screen the hole better than at the reference. The final state is the one that an SCF with a closed shell reached, and there are no satellites, widths or intensities. Few atoms lie beside a dilute defect, so a shift doesn't show that its peak could be seen. A small v is a vacancy.", "lab_check": "This method missed its lab check, whose mark was a mean miss of 25%. On 36 shifts of a host's atom with one or two known bonds changed, r²SCAN's mean miss was 0.63 eV, or 56% of the measured shifts' mean size (59% in HSE06 and 52% in PBEsol). Of the 34 that were measured at 0.3 eV or more, it gave 33 the right sign and 1 almost no shift, but it gave the smaller shift of Si–H in silicon the wrong sign. All are lines of O, C, Si, Ge or As, so no metal's line was checked, and none was measured at a lone defect in a bulk crystal. They are of the same bond at a surface, at an interface or in a film, where its strain, screening and charge differ. Our shift was too large in 13 of the 14 where our defect was charged (mostly O–H), and too small in 15 of the 22 where it was neutral. On 6 shifts between two forms of a guest, mostly in heavily doped or implanted samples, r²SCAN's mean miss was 2.55 eV (89%), with every sign right. Most of that miss is from two shifts in SiO₂ between forms of opposite charge, which it made about 2.5 times too large.", "known_error": "In our tests in r²SCAN, a cell about twice as large moved 35 shifts at 16 charged defects by a mean 0.02 eV (1.5% of their mean size) and at most 0.08, and 12 shifts at 6 neutral ones by a mean 0.04 eV (6%) and at most 0.15, at a deep defect in silicon. A cutoff of 600 eV with harder PAW files for the light elements moved 20 shifts by a mean 0.01 eV (0.7%). Like atoms' core levels in the perfect cells differ by up to 0.04 eV, and mostly by under 0.01, so a shift of under 0.1 eV means little. Searching 61 defects again, with three times the random moves, found a lower state at 7 of their 183 stable charges (4%).", "lines": [{"line": "Cd 3d", "atom": "Cd2", "which": "the defect's own Cd", "neighbours_in_r²SCAN": "4 N at 2.12 to 2.29 Å and 1 Ga at 2.71 Å", "Bader_charge_in_r²SCAN_e": 0.96, "against": "the line of Cd_Ga(-1) in the same crystal", "shift_eV": {"r²SCAN": 0.99, "HSE06": 1.02, "PBEsol": 0.94}, "agreement_between_methods": "The three methods agree on the sign. They span 0.08 eV, or 8% of their mean size.", "parts_in_r²SCAN_eV": {"initial_state": 1.04, "screening": -0.05}, "alignment_and_images_included_in_r²SCAN_eV": 0.43, "reference_sites_in_r²SCAN": [{"neighbours": "4 N at 2.18 Å", "Bader_charge_e": 0.98}]}, {"line": "Ga 2p", "atom": "Ga1", "which": "part of the defect itself, on no site of Ga's own or sharing one", "neighbours_in_r²SCAN": "3 N at 1.93 to 2.07 Å, 5 Ga at 2.27 to 2.59 Å and 1 Cd at 2.71 Å", "Bader_charge_in_r²SCAN_e": 0.81, "against": "the line of Ga in the perfect crystal", "shift_eV": {"r²SCAN": 0.08, "HSE06": 0.09, "PBEsol": 0.08}, "agreement_between_methods": "The three methods agree that it's within 0.1 eV of zero. They span 0.01 eV.", "parts_in_r²SCAN_eV": {"initial_state": 0.62, "screening": -0.54}, "alignment_and_images_included_in_r²SCAN_eV": 0.09, "reference_sites_in_r²SCAN": [{"neighbours": "4 N at 1.95 Å", "Bader_charge_e": 1.61}]}, {"line": "N 1s", "atom": "N6", "which": "the N whose bonds the defect changes most, or one of several such, which is on or near a site of its own, 2.1 Å from the nearest part of the defect", "neighbours_in_r²SCAN": "3 Ga at 1.90 Å and 1 Cd at 2.12 Å", "Bader_charge_in_r²SCAN_e": -1.57, "against": "the line of N in the perfect crystal", "shift_eV": {"r²SCAN": -0.52, "HSE06": -0.52, "PBEsol": -0.47}, "agreement_between_methods": "The three methods agree on the sign. They span 0.05 eV, or 10% of their mean size.", "parts_in_r²SCAN_eV": {"initial_state": -0.48, "screening": -0.04}, "alignment_and_images_included_in_r²SCAN_eV": 0.09, "reference_sites_in_r²SCAN": [{"neighbours": "4 Ga at 1.95 Å", "Bader_charge_e": -1.61}]}], "structure_in_r²SCAN": {"shape": "One Ga lies between the sites, with 3 N at 1.93 to 2.07 Å, 5 Ga at 2.27 to 2.59 Å and 1 Cd at 2.71 Å. One Cd lies on a 4-fold site of Ga, with 4 N at 2.12 to 2.29 Å and 1 Ga at 2.71 Å. Those two atoms are 2.71 Å apart. Of the host's other atoms, these have drawn apart: Ga–N from 1.95 to 3.15 Å.", "largest_force_eV_per_Å": 0.02, "triplet_above_the_closed_shell_at_this_structure_and_k_point_eV": 1.84, "nearest_and_most_shifted_atoms": {"columns": "atom, x, y and z (Å from the defect's middle), Bader charge (e), and initial-state shift (eV; Cd 3d, Ga 2p and N 1s) from its own site in the perfect crystal, or for one of the defect's own atoms from its reference", "rows": ["Ga1 1.028 0.591 -0.656 +0.81 +0.62", "Cd2 -1.028 -0.591 0.657 +0.96 +1.04", "N3 2.237 1.289 0.678 -1.65 -0.42", "N4 0.933 -1.420 -0.188 -1.61 +0.29", "N5 -0.763 1.520 -0.188 -1.61 +0.29", "N6 -2.708 -1.554 -0.213 -1.57 -0.48", "N7 -0.892 -0.517 2.785 -1.58 -0.39", "Ga8 2.203 1.270 -2.473 +1.30 +0.21", "Ga9 2.491 -0.692 0.822 +1.58 +0.44", "Ga10 0.649 2.502 0.820 +1.58 +0.44", "Ga11 0.754 -1.475 -2.197 +1.60 +0.21", "Ga12 -0.898 1.394 -2.194 +1.60 +0.21", "N13 2.356 -0.641 -2.928 -1.61 -0.32", "N14 0.625 2.361 -2.928 -1.61 -0.33", "N15 -0.890 -0.512 -2.718 -1.60 +0.20", "Ga16 -2.516 -1.446 3.193 +1.61 -0.09"]}, "references": {"Cd_Ga(-1)": "One Cd lies on a 4-fold site of Ga, with 4 N at 2.18 Å."}, "primitive_cell_Å": ["3.1839 0.0000 0.0000", "-1.5920 2.7574 0.0000", "0.0000 0.0000 5.1846"], "supercell_matrix": [[3, -1, 1], [-2, -3, 2], [1, -2, -2]], "nearest_image_Å": 12.6}, "run_times": ["r²SCAN relaxation in VASP, with core levels and a triplet's single point, 2 runs (156 to 157 atoms): 1,301 to 1,542 s each on 16 vCPUs (AMD EPYC).", "r²SCAN relaxation of the perfect cell in VASP, with core levels (156 atoms): 701 s on 16 vCPUs (AMD EPYC).", "r²SCAN single point in VASP, and its Bader charges in critic2, 3 runs (156 to 157 atoms): 522 to 605 s each on 16 vCPUs (AMD EPYC, Intel Xeon).", "r²SCAN single points without a core hole and with each, in VASP, from a semilocal warm-up, 4 runs (156 to 157 atoms): 727 to 2,120 s each on 16 vCPUs (AMD EPYC).", "HSE06 single point without a core hole, in VASP, from a semilocal warm-up, 3 runs (156 to 157 atoms): 2,176 to 3,015 s each on 16 vCPUs (AMD EPYC).", "HSE06 single point with a core hole, in VASP, from a semilocal warm-up, 6 runs (156 to 157 atoms): 1,786 to 3,088 s each on 16 vCPUs (AMD EPYC, Intel Xeon).", "PBEsol single points without a core hole and with each, in VASP, from a semilocal warm-up, 4 runs (156 to 157 atoms): 472 to 1,722 s each on 16 vCPUs (AMD EPYC, Intel Xeon).", "PBEsol single point without a core hole, in VASP, from a semilocal warm-up (156 atoms): 181 s on 16 vCPUs (Intel Xeon)."]}